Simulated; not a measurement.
{"formula": "Sr2As6O11", "space_group": "P1", "property": "Seebeck coefficient against doping and temperature", "of": {"carriers": "electrons"}, "method": {"name": "Boltzmann equation at a constant relaxation time, on r²SCAN's bands with spin–orbit coupling", "program": "The DFT code and BoltzTraP2 26.3.1", "known_error": "In our only tests with gaps over 1 eV in r²SCAN, on three oxides and TiCoSb, whose gaps reach 2.2 eV, it fell short of all 14 measured coefficients, typically by a third. Our checks add no k-points between the lines that a note describes, so a value can occasionally be off by several times what they show, above all where many bands cross near an edge, as in a supercell."}, "notes": ["Each mass is that of one parabolic band with as many electrons and the same conductivity or Seebeck coefficient.", "While one sign of carrier conducts, the coefficient depends on how the relaxation time changes with energy, and not on its length. The second set of values has scattering in proportion to the density of states, which in doped crystals missed measurements by more, nearly always falling short, and sometimes had the wrong sign.", "The highest power factor is sought among the dopings of 10¹⁷ to 10²¹ per cm³ that give the coefficient the carriers' own sign, and leave the Fermi level within 0.5 eV of the gap.", "Doping only moves the Fermi level in the static crystal's bands, which is crude at 10²¹ per cm³. Phonon drag and polarons are left out, and whether the crystal can be so doped or so heated isn't calculated.", "The remaining notes are on the crystal's structure and ground state.", "The gap in r²SCAN is typically 20 to 30% too narrow, by our tests."], "caution": "Some of these results are doubtful; see the notes after them.", "structure": {"cell": {"a": 5.206, "b": 6.895, "c": 8.998, "alpha": 70.06, "beta": 84.93, "gamma": 82.23}, "sites": [["Sr", "1a", 0, 0, 0], ["Sr", "1a", 0.4536, 0.6241, 0.8458], ["As", "1a", 0.0386, 0.9151, 0.5452], ["As", "1a", 0.4752, 0.7053, 0.3458], ["As", "1a", 0.4963, 0.1886, 0.2569], ["As", "1a", 0.5069, 0.1588, 0.7162], ["As", "1a", 0.9704, 0.4447, 0.1708], ["As", "1a", 0.979, 0.4305, 0.6253], ["O", "1a", 0.0127, 0.6357, 0.9973], ["O", "1a", 0.1131, 0.9737, 0.7042], ["O", "1a", 0.2036, 0.7481, 0.2474], ["O", "1a", 0.2275, 0.2472, 0.1308], ["O", "1a", 0.233, 0.3357, 0.7656], ["O", "1a", 0.3563, 0.773, 0.5235], ["O", "1a", 0.5166, 0.9645, 0.893], ["O", "1a", 0.6258, 0.9482, 0.2361], ["O", "1a", 0.7089, 0.3353, 0.1018], ["O", "1a", 0.7331, 0.3168, 0.7689], ["O", "1a", 0.8899, 0.6741, 0.6577]], "relaxed_in": "r²SCAN", "starting_structure": "a guess, made by putting other elements into another crystal's structure, and relaxing or resizing it with learned potentials"}, "values": {"net_doping_per_cm3": [1e+18, 1e+19, 1e+20, 1e+21], "seebeck_coefficient_microvolt_per_K": {"300 K": [-643, -445, -250, -75], "600 K": [-708, -510, -312, -116], "900 K": [-736, -538, -339, -138]}, "seebeck_coefficient_with_scattering_by_density_of_states_microvolt_per_K": {"300 K": [-606, -408, -219, -60], "600 K": [-682, -483, -286, -94], "900 K": [-713, -514, -316, -116]}, "seebeck_coefficient_by_axis_microvolt_per_K": {"best conducting": {"300 K": [-651, -453, -257, -77], "600 K": [-713, -514, -316, -118], "900 K": [-738, -539, -340, -138]}, "second": {"300 K": [-633, -435, -241, -69], "600 K": [-701, -502, -304, -110], "900 K": [-733, -534, -336, -137]}, "third": {"300 K": [-593, -395, -198, -42], "600 K": [-672, -474, -278, -111], "900 K": [-731, -533, -337, -161]}}, "conductivity_over_relaxation_time_1e18_per_ohm_m_s": {"300 K": [0.01, 0.1, 0.99, 8.8], "600 K": [0.0088, 0.087, 0.86, 7.7], "900 K": [0.0074, 0.073, 0.73, 6.4]}, "conductivity_over_relaxation_time_by_axis_1e18_per_ohm_m_s": {"best conducting": {"300 K": [0.021, 0.21, 2.1, 20], "600 K": [0.019, 0.19, 1.9, 17], "900 K": [0.016, 0.16, 1.6, 14]}, "second": {"300 K": [0.0074, 0.074, 0.72, 5.8], "600 K": [0.006, 0.06, 0.59, 5.0], "900 K": [0.0049, 0.049, 0.49, 4.1]}, "third": {"300 K": [0.0017, 0.017, 0.15, 0.7], "600 K": [0.001, 0.01, 0.096, 0.65], "900 K": [0.00077, 0.0077, 0.075, 0.61]}}, "fermi_level_above_the_conduction_band_bottom_eV": {"300 K": [-0.13, -0.07, -0.01, 0.1], "600 K": [-0.31, -0.19, -0.07, 0.08], "900 K": [-0.52, -0.34, -0.16, 0.06]}, "conductivity_mass_in_electron_masses": {"300 K": [2.8, 2.8, 2.9, 3.2], "600 K": [3.2, 3.2, 3.3, 3.7], "900 K": [3.8, 3.8, 3.9, 4.4]}, "seebeck_mass_in_electron_masses": {"300 K": [3.2, 3.2, 3.2, 2.6], "600 K": [2.6, 2.6, 2.6, 2.2], "900 K": [2.2, 2.2, 2.2, 1.8]}, "highest_power_factor_over_relaxation_time_1e10_W_per_m_K2_s": {"300 K": 7.5, "600 K": 13, "900 K": 14}, "doping_at_that_power_factor_per_cm3": {"300 K": 3e+20, "600 K": 5e+20, "900 K": 6e+20}, "seebeck_coefficient_at_that_power_factor_microvolt_per_K": {"300 K": -161, "600 K": -181, "900 K": -189}, "gap_of_these_bands_eV": 3.47}, "ground_state": {"method": "r²SCAN", "program": "dft", "energy_above_hull_meV_per_atom": 5, "magnetic_order": "none"}, "notes_on_the_results": {"notes": ["The bands have a gap of 3.47 eV, against a gap of 3.47 eV without spin–orbit coupling.", "Within 0.3 eV of their bottom, the conduction bands have minima at Γ (one valley).", "The sums count the calculated bands' states within 1.2 eV of the band edges, with BoltzTraP2's limit on the Fermi function's argument (fd._FD_XMAX) set to 60. For the second set, our script finds the mean squared velocity at each energy in bins of 0.005 meV, on up to eight randomly shifted k-meshes.", "BoltzTraP2 interpolated the bands from 674 k-points that symmetry leaves distinct, and misses further points near the edges by about 1 meV. The crystal's lattice planes lie up to 8.4 Å apart, so each k-point near a band edge was put on a line of 16 across the zone, at right angles to those planes. As a check, the sums were repeated with lines of half as many, and with a Fourier series that is smoother from one line to the next, each time with other random shifts. That changes the given tables of Seebeck coefficients and conductivities by 1% or less, with a coefficient's size taken as at least 86 μV/K and at most 500.", "The values without an axis are for grains of all orientations side by side. In so low a symmetry the axes are the conductivity's principal ones, which are found anew at each doping and temperature. It can conduct under 5% as well along the third as it does at best, so the coefficient there is of little use."]}, "run_times": {"this_property": ["r²SCAN+SOC single point with band energies, 2 runs (19 atoms, 36 k-points): 90 s (bands at 71 k-points) and 3.6 min (bands at 209 k-points) on 16 vCPUs (Intel Xeon).", "r²SCAN+SOC single point with band energies, 2 runs (19 atoms, 36 k-points, bands at 220 k-points): 3.7 to 5.8 min each on 16 vCPUs (Intel Xeon).", "BoltzTraP2, band interpolation and Boltzmann transport, 3 runs (19 atoms, 20 bands): from 30 s (338 irreducible k-points) to 37 s (674 irreducible k-points) on 4 vCPUs, summing to 1.7 min.", "BoltzTraP2, band interpolation and search for valleys (19 atoms, 20 bands, 240 irreducible k-points): 2 s on 4 vCPUs (AMD EPYC).", "Together these used 4.0 vCPU-hours."]}}